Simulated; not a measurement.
{"formula": "Rb5NaF6", "space_group": "C2/m", "property": "electric field gradients and quadrupole couplings", "method": {"name": "r²SCAN", "program": "dft", "known_error": "In our tests on 74 crystals, 83 quadrupole couplings of various elements lay typically 10% from the measured ones, and within 25% four times in five, though small ones can be far off."}, "notes": ["The gradients are for atoms at rest. Vzz is the tensor's principal value of largest size. A coupling is the size of eQVzz/h, for the isotope's tabulated quadrupole moment Q (Stone, IAEA, INDC(NDS)-0833, 2021). A site's number counts its element's sites in the structure's order.", "The remaining notes are on the crystal's structure and ground state.", "The gap of a halide in r²SCAN is typically 25 to 35% too narrow, by our tests."], "values": {"sites": {"Rb1": {"Vzz_1e21_V_per_m2": -7.38, "asymmetry": 0.62, "isotope": "87Rb", "quadrupole_coupling_size_MHz": 23.8, "highest_NQR_line_MHz": 12.6}, "Rb2": {"Vzz_1e21_V_per_m2": -4.14, "asymmetry": 0.49, "isotope": "87Rb", "quadrupole_coupling_size_MHz": 13.4, "highest_NQR_line_MHz": 6.94}, "Rb3": {"Vzz_1e21_V_per_m2": 4.28, "asymmetry": 0.03, "isotope": "87Rb", "quadrupole_coupling_size_MHz": 13.8, "highest_NQR_line_MHz": 6.91}, "Na": {"Vzz_1e21_V_per_m2": -0.122, "asymmetry": 0.38, "Vzz_axis": "at 15° to its shortest bond (to F)", "isotope": "23Na", "quadrupole_coupling_size_MHz": 0.307, "highest_NQR_line_MHz": 0.157}, "F1": {"Vzz_1e21_V_per_m2": 1.51, "asymmetry": 0.22}, "F2": {"Vzz_1e21_V_per_m2": 1.52, "asymmetry": 0.11}}}, "structure": {"cell": {"a": 6.733, "b": 11.649, "c": 6.691, "beta": 109.65}, "sites": [["Rb", "2a", 0, 0, 0], ["Rb", "4g", 0, 0.3324, 0], ["Rb", "4h", 0, 0.1665, 0.5], ["Na", "2d", 0, 0.5, 0.5], ["F", "4i", 0.2767, 0, 0.7311], ["F", "8j", 0.2298, 0.3482, 0.7336]], "relaxed_in": "r²SCAN", "starting_structure": "a calculated one from the Alexandria database"}, "ground_state": {"method": "r²SCAN", "program": "dft", "energy_above_hull_meV_per_atom": 42, "magnetic_order": "none"}, "run_times": {"this_property": ["r²SCAN single point with electric field gradients (12 atoms, 180 k-points): 28 s on 4 vCPUs (Intel Xeon)."]}}